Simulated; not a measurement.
{"material": "Tl(0001) on TiSi-ended Ti₅Si₃(10−11) (Mn₅Si₃ structure)", "family": "metal films on silicides and a germanide", "design": {"metal": "Tl(0001)", "substrate": "Ti5Si3(10-11):TiSi"}, "interface": "Tl(0001) on TiSi-ended Ti₅Si₃(10−11) (Mn₅Si₃ structure)", "metal_structure": "hcp", "model": "A clean film on a clean face, at 0 K. It is strained to a common cell with at least six of its atoms to a layer, and never to a smaller one or a multiple of that, even where the two lattices match, so it usually meets the face at many different sites. The work of adhesion is the work to part them, or twice the metal's surface energy if that is less. The contact angle follows from it by the Young–Dupré equation.", "method": "r²SCAN+rVV10 with PAW at 450 eV, in the DFT code. The learned potential PET-MAD searched for the face's reconstruction and the film's placing, and DFT relaxed the lowest that it found, with the ceramic's lower half held and the film's outer layers rigid. There is no dipole correction. Each material's crystal and surface energy, and an insulator's band edges, were calculated once beforehand, and aren't among this design's timed runs.", "check_against_measurements": {"summary": "No measurement of wetting was found for these crystals, so the values are unchecked. On insulating oxides and halides, the same method's changes were 0.73 J/m² off, against 0.84 for predicting none.", "properties": {}}, "warnings": ["This face's ending names its highest atoms, or an ionic crystal's highest cation, which needn't make up its whole outer plane."], "caution": "Some of these results are doubtful; see the notes after them.", "work_of_adhesion_J_per_m2": 0.94, "work_to_part_J_per_m2": 1.62, "work_to_part_before_sides_relax_J_per_m2": 2.0, "work_to_part_by_PET_MAD_J_per_m2": 1.37, "given_back_as_sides_relax_J_per_m2": {"film": 0.32, "ceramic": 0.06}, "contact_angle_degrees": 0, "metal_surface_energy_J_per_m2": 0.47, "ceramic_surface_energy_mean_of_both_faces_J_per_m2": 2.6, "first_layer_above_highest_ceramic_atom_angstrom": 1.67, "first_layer_to_nearest_ceramic_atom": {"Tl–Ti": {"least_angstrom": 2.84, "mean_angstrom": 3.03, "film_atoms": 12, "film_atoms_near_the_least": 11, "near_means_within_angstrom": 0.35}, "Tl–Si": {"least_angstrom": 2.76, "mean_angstrom": 3.16, "film_atoms": 12, "film_atoms_near_the_least": 8, "near_means_within_angstrom": 0.35}}, "in_the_top_angstrom_of_a_cell_of_the_bare_face": "3 Ti and 3 Si", "area_angstrom2": 122.1, "film_principal_strains": [-0.0049, -0.0304], "angle_as_laid_between_film_shortest_in_plane_bond_and_face_shortest_repeat_degrees": 23.8, "k_mesh": [3, 2, 1], "crystals": ["Ti₅Si₃ is indexed in P63/mcm, with a = 7.432 Å, c = 5.100 Å, as DFT relaxed it. It started from the Crystallography Open Database's entry 1541130, which PET-MAD relaxed first."], "structure_relaxed_by_PET_MAD": {"cell_angstrom": [[-5.95, 6.771, 0.0], [-12.077, -6.771, 0.0], [0.0, 0.0, 32.91]], "elements": ["Ti", "Ti", "Ti", "Ti", "Si", "Si", "Ti", "Ti", "Ti", "Ti", "Si", "Si", "Ti", "Ti", "Si", "Si", "Ti", "Ti", "Ti", "Ti", "Si", "Si", "Ti", "Ti", "Ti", "Ti", "Si", "Si", "Ti", "Ti", "Si", "Si", "Ti", "Ti", "Ti", "Ti", "Si", "Si", "Ti", "Ti", "Ti", "Ti", "Si", "Si", "Ti", "Ti", "Si", "Si", "Ti", "Ti", "Ti", "Ti", "Si", "Si", "Ti", "Ti", "Ti", "Ti", "Si", "Si", "Ti", "Ti", "Si", "Si", "Ti", "Ti", "Ti", "Ti", "Si", "Si", "Ti", "Ti", "Ti", "Ti", "Si", "Si", "Ti", "Ti", "Si", "Si", "Ti", "Ti", "Ti", "Ti", "Si", "Si", "Ti", "Ti", "Ti", "Ti", "Si", "Si", "Ti", "Ti", "Si", "Si", "Tl", "Tl", "Tl", "Tl", "Tl", "Tl", "Tl", "Tl", "Tl", "Tl", "Tl", "Tl", "Tl", "Tl", "Tl", "Tl", "Tl", "Tl", "Tl", "Tl", "Tl", "Tl", "Tl", "Tl", "Tl", "Tl", "Tl", "Tl", "Tl", "Tl", "Tl", "Tl", "Tl", "Tl", "Tl", "Tl", "Tl", "Tl", "Tl", "Tl", "Tl", "Tl", "Tl", "Tl", "Tl", "Tl", "Tl", "Tl"], "positions_angstrom": [[-3.651, 2.605, 5.5], [-12.665, 2.605, 5.5], [-10.896, -4.0, 5.7], [-7.832, 2.77, 5.7], [-3.85, 0.12, 5.846], [-12.864, 0.12, 5.846], [-1.268, 0.476, 5.846], [-10.282, 0.476, 5.846], [-5.739, 4.661, 6.399], [-8.802, -2.11, 6.399], [-7.718, 0.254, 6.165], [-16.731, 0.254, 6.165], [-14.76, -1.541, 6.44], [-5.746, -1.541, 6.44], [-13.372, -3.731, 6.533], [-10.308, 3.04, 6.533], [-5.732, 1.572, 7.215], [-14.746, 1.572, 7.215], [-11.75, -1.807, 7.283], [-8.686, 4.964, 7.283], [-4.104, 3.46, 7.873], [-7.168, -3.311, 7.873], [-2.686, 1.252, 7.895], [-11.7, 1.252, 7.895], [-11.771, -4.865, 8.243], [-8.707, 1.906, 8.243], [-9.792, -0.498, 8.226], [-6.728, 6.273, 8.226], [-16.212, -0.82, 8.548], [-7.198, -0.82, 8.548], [-13.636, -0.396, 8.6], [-4.622, -0.396, 8.6], [-6.443, 3.924, 9.23], [-9.506, -2.847, 9.23], [-13.966, -2.857, 9.218], [-10.902, 3.914, 9.218], [-6.73, 1.439, 9.786], [-9.794, -5.332, 9.786], [-4.148, 1.856, 9.914], [-13.162, 1.856, 9.914], [-11.693, -0.834, 10.229], [-2.68, -0.834, 10.229], [-1.565, 1.589, 10.231], [-10.578, 1.589, 10.231], [-17.672, -0.161, 10.554], [-8.658, -0.161, 10.554], [-4.212, 4.385, 10.652], [-7.276, -2.386, 10.652], [-11.707, -3.869, 11.257], [-8.641, 2.91, 11.246], [-14.646, -0.522, 11.221], [-5.63, -0.523, 11.226], [-10.062, -1.993, 11.816], [-6.992, 4.785, 11.815], [-5.605, 2.542, 11.902], [-8.674, -4.234, 11.901], [-14.658, -3.554, 12.266], [-11.601, 3.214, 12.251], [-3.686, 0.787, 12.248], [-12.7, 0.779, 12.233], [-1.094, 0.534, 12.584], [-10.11, 0.526, 12.58], [-7.523, 0.925, 12.639], [-10.584, -5.852, 12.656], [-12.394, -1.542, 13.275], [-3.373, -1.529, 13.284], [-4.781, 5.209, 13.227], [-7.86, -1.554, 13.226], [-12.734, -3.996, 13.93], [-9.675, 2.788, 13.896], [-7.106, 3.209, 13.884], [-10.175, -3.563, 13.906], [-5.588, 0.458, 14.238], [-14.578, 0.45, 14.232], [-4.509, 2.885, 14.298], [-7.578, -3.879, 14.278], [-2.605, 1.124, 14.606], [-11.625, 1.147, 14.574], [-10.172, -1.085, 14.636], [-7.07, 5.686, 14.61], [-14.608, -2.584, 15.22], [-5.617, -2.544, 15.19], [-8.503, 0.808, 15.179], [-11.566, -5.969, 15.221], [-12.887, -0.708, 15.802], [-3.959, -0.689, 15.825], [-11.546, -2.896, 16.129], [-8.505, 3.936, 16.041], [-5.392, 4.548, 16.146], [-8.468, -2.224, 16.12], [-6.476, 2.223, 16.126], [-9.547, -4.571, 16.146], [-4.002, 1.911, 16.737], [-13.004, 1.928, 16.697], [-13.454, -4.54, 16.531], [-10.364, 2.298, 16.446], [-22.176, 0.489, 19.295], [-25.515, 6.154, 17.797], [-22.613, 3.849, 19.017], [-24.63, -0.367, 17.339], [-29.241, 3.865, 18.774], [-26.065, 2.42, 18.653], [-27.04, -3.059, 18.892], [-31.178, 0.936, 19.377], [-28.48, -0.25, 17.804], [-29.508, -5.288, 18.763], [-33.427, -0.408, 17.22], [-31.298, -2.41, 18.685], [-23.021, 2.007, 21.951], [-19.825, 0.255, 21.672], [-22.866, 5.493, 21.656], [-25.706, 0.033, 20.857], [-22.824, -1.483, 21.837], [-25.827, 3.689, 21.731], [-28.813, -1.473, 21.513], [-25.683, -3.26, 21.877], [-28.626, 1.793, 21.763], [-32.032, -3.285, 21.735], [-28.79, -4.726, 21.841], [-31.891, -0.02, 22.087], [-21.71, 0.115, 24.651], [-24.67, 5.193, 24.651], [-21.68, 3.5, 24.651], [-24.729, -1.578, 24.651], [-27.689, 3.5, 24.651], [-24.7, 1.807, 24.651], [-27.748, -3.271, 24.651], [-30.709, 1.807, 24.651], [-27.719, 0.115, 24.651], [-30.768, -4.964, 24.651], [-33.728, 0.115, 24.651], [-30.738, -1.578, 24.651], [-22.696, 1.807, 27.41], [-19.707, 0.115, 27.41], [-22.667, 5.193, 27.41], [-25.716, 0.115, 27.41], [-22.726, -1.578, 27.41], [-25.686, 3.5, 27.41], [-28.735, -1.578, 27.41], [-25.746, -3.271, 27.41], [-28.706, 1.807, 27.41], [-31.754, -3.271, 27.41], [-28.765, -4.964, 27.41], [-31.725, 0.115, 27.41]]}, "structure_relaxed_by_DFT": {"cell_angstrom": [[-5.95, 6.771, 0.0], [-12.077, -6.771, 0.0], [0.0, 0.0, 32.91]], "elements": ["Ti", "Ti", "Ti", "Ti", "Si", "Si", "Ti", "Ti", "Ti", "Ti", "Si", "Si", "Ti", "Ti", "Si", "Si", "Ti", "Ti", "Ti", "Ti", "Si", "Si", "Ti", "Ti", "Ti", "Ti", "Si", "Si", "Ti", "Ti", "Si", "Si", "Ti", "Ti", "Ti", "Ti", "Si", "Si", "Ti", "Ti", "Ti", "Ti", "Si", "Si", "Ti", "Ti", "Si", "Si", "Ti", "Ti", "Ti", "Ti", "Si", "Si", "Ti", "Ti", "Ti", "Ti", "Si", "Si", "Ti", "Ti", "Si", "Si", "Ti", "Ti", "Ti", "Ti", "Si", "Si", "Ti", "Ti", "Ti", "Ti", "Si", "Si", "Ti", "Ti", "Si", "Si", "Ti", "Ti", "Ti", "Ti", "Si", "Si", "Ti", "Ti", "Ti", "Ti", "Si", "Si", "Ti", "Ti", "Si", "Si", "Tl", "Tl", "Tl", "Tl", "Tl", "Tl", "Tl", "Tl", "Tl", "Tl", "Tl", "Tl", "Tl", "Tl", "Tl", "Tl", "Tl", "Tl", "Tl", "Tl", "Tl", "Tl", "Tl", "Tl", "Tl", "Tl", "Tl", "Tl", "Tl", "Tl", "Tl", "Tl", "Tl", "Tl", "Tl", "Tl", "Tl", "Tl", "Tl", "Tl", "Tl", "Tl", "Tl", "Tl", "Tl", "Tl", "Tl", "Tl"], "positions_angstrom": [[-3.651, 2.605, 5.5], [-12.665, 2.605, 5.5], [-10.896, -4.0, 5.7], [-7.832, 2.77, 5.7], [-3.85, 0.12, 5.846], [-12.864, 0.12, 5.846], [-1.268, 0.476, 5.846], [-10.282, 0.476, 5.846], [-5.739, 4.661, 6.399], [-8.802, -2.11, 6.399], [-7.718, 0.254, 6.165], [-16.731, 0.254, 6.165], [-14.76, -1.541, 6.44], [-5.746, -1.541, 6.44], [-13.372, -3.731, 6.533], [-10.308, 3.04, 6.533], [-5.732, 1.572, 7.215], [-14.746, 1.572, 7.215], [-11.75, -1.807, 7.283], [-8.686, 4.964, 7.283], [-4.104, 3.46, 7.873], [-7.168, -3.311, 7.873], [-2.686, 1.252, 7.895], [-11.7, 1.252, 7.895], [-11.771, -4.865, 8.243], [-8.707, 1.906, 8.243], [-9.792, -0.498, 8.226], [-6.728, 6.273, 8.226], [-16.212, -0.82, 8.548], [-7.198, -0.82, 8.548], [-13.636, -0.396, 8.6], [-4.622, -0.396, 8.6], [-6.443, 3.924, 9.23], [-9.506, -2.847, 9.23], [-13.966, -2.857, 9.218], [-10.902, 3.914, 9.218], [-6.73, 1.439, 9.786], [-9.794, -5.332, 9.786], [-4.148, 1.856, 9.914], [-13.162, 1.856, 9.914], [-11.693, -0.834, 10.229], [-2.68, -0.834, 10.229], [-1.565, 1.589, 10.231], [-10.578, 1.589, 10.231], [-17.672, -0.161, 10.554], [-8.658, -0.161, 10.554], [-4.212, 4.385, 10.652], [-7.276, -2.386, 10.652], [-11.689, -3.873, 11.24], [-8.626, 2.903, 11.238], [-14.637, -0.522, 11.198], [-5.623, -0.524, 11.201], [-10.061, -1.991, 11.836], [-6.995, 4.785, 11.841], [-5.594, 2.541, 11.9], [-8.661, -4.231, 11.904], [-14.658, -3.564, 12.258], [-11.6, 3.213, 12.25], [-3.671, 0.773, 12.224], [-12.682, 0.769, 12.217], [-1.074, 0.538, 12.577], [-10.086, 0.534, 12.579], [-7.489, 0.907, 12.618], [-10.55, -5.869, 12.63], [-12.385, -1.554, 13.252], [-3.362, -1.534, 13.269], [-4.761, 5.197, 13.2], [-7.845, -1.562, 13.207], [-12.738, -3.996, 13.927], [-9.673, 2.794, 13.901], [-7.09, 3.17, 13.884], [-10.17, -3.595, 13.896], [-5.543, 0.464, 14.203], [-14.536, 0.453, 14.202], [-4.49, 2.884, 14.288], [-7.57, -3.879, 14.291], [-2.6, 1.1, 14.571], [-11.61, 1.14, 14.551], [-10.164, -1.103, 14.604], [-7.049, 5.658, 14.574], [-14.582, -2.555, 15.163], [-5.586, -2.536, 15.163], [-8.468, 0.816, 15.12], [-11.518, -5.97, 15.158], [-12.854, -0.714, 15.801], [-3.942, -0.697, 15.843], [-11.523, -2.913, 16.088], [-8.485, 3.917, 16.037], [-5.341, 4.545, 16.148], [-8.432, -2.226, 16.132], [-6.432, 2.219, 16.144], [-9.488, -4.584, 16.138], [-3.956, 1.892, 16.715], [-12.957, 1.905, 16.697], [-13.407, -4.553, 16.44], [-10.327, 2.275, 16.414], [-22.148, 0.295, 19.191], [-25.421, 6.156, 17.666], [-22.51, 3.719, 18.963], [-24.602, -0.322, 17.219], [-29.489, 3.845, 18.687], [-26.136, 2.513, 18.64], [-26.981, -3.132, 18.89], [-31.047, 0.814, 19.322], [-28.403, -0.329, 17.631], [-29.469, -5.331, 18.692], [-33.406, -0.429, 17.16], [-31.271, -2.453, 18.591], [-23.046, 1.958, 21.763], [-19.786, 0.159, 21.437], [-22.842, 5.457, 21.53], [-25.758, -0.089, 20.64], [-22.888, -1.532, 21.662], [-25.842, 3.655, 21.703], [-28.918, -1.458, 21.305], [-25.702, -3.349, 21.772], [-28.612, 1.782, 21.665], [-32.027, -3.399, 21.606], [-28.854, -4.715, 21.74], [-31.953, -0.062, 21.955], [-21.704, 0.126, 24.436], [-24.664, 5.204, 24.436], [-21.675, 3.511, 24.436], [-24.724, -1.567, 24.436], [-27.684, 3.511, 24.436], [-24.694, 1.818, 24.436], [-27.743, -3.26, 24.436], [-30.703, 1.818, 24.436], [-27.713, 0.126, 24.436], [-30.762, -4.952, 24.436], [-33.722, 0.126, 24.436], [-30.733, -1.567, 24.436], [-22.691, 1.818, 27.194], [-19.701, 0.126, 27.194], [-22.661, 5.204, 27.194], [-25.71, 0.126, 27.194], [-22.721, -1.567, 27.194], [-25.681, 3.511, 27.194], [-28.73, -1.567, 27.194], [-25.74, -3.26, 27.194], [-28.7, 1.818, 27.194], [-31.749, -3.26, 27.194], [-28.759, -4.952, 27.194], [-31.719, 0.126, 27.194]]}, "work_of_adhesion_is_capped": "The calculated work to part is larger than the metal's own work of cohesion, so the work of adhesion is the latter. The work to part is the interface's, and a margin of under about 0.1 J/m² doesn't settle which would break first.", "notes_on_the_results": {"warnings": ["The first layer's atoms have moved sideways against one another by 1.1 Å in rms, so that layer has turned or rearranged under the rest of the film, and the results are for that structure. In PET-MAD this placing takes 1.37 J/m² to part, against a median of 1.37 for all 16.", "The first layer has been pulled out of shape. For 1 of its 12 Tl, the nearest atom of the film's other layers is 4.71 Å away, against 3.38 Å as it was laid. Parting the film just behind that layer wasn't calculated.", "In every placing that PET-MAD tried, some atom left its layer, so this interface is not abrupt."]}, "run_times": ["search of a film's placings with PET-MAD (144 atoms): 150 s on 16 vCPUs (AMD EPYC).", "r²SCAN+rVV10 relaxation of a slab, 6 runs (48 to 144 atoms): 59 to 894 s each on 16 vCPUs (AMD EPYC)."]}